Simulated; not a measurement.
{"formula": "Rb2UO2F4", "space_group": "C2/m", "property": "relaxed structure and formation energy", "method": {"name": "r²SCAN", "program": "dft", "known_error": "On compounds of Pa to Cm in our tests, with or without rVV10, it missed over 50 measured formation enthalpies by 0.07 to 0.08 eV per atom and 147 volumes by 2.2% on average. Its competing phases and elements may have used any of our builds. Put on one zero, their energies agreed within 0.13 meV per atom in nine of ten, but about one magnetic run in fifty ended in another state."}, "notes": ["A learned potential took the relaxation's first steps, and DFT finished it. No distortion of lower symmetry was looked for, except any that an order of spins or orbitals brings, so the crystal may be unstable against one.", "The values with spin–orbit coupling rest on a further run, with no atom moved. All the others leave it out. With Pa to Cm we haven't tested the coupling's effect on the formation energy against measurement, and it can differ much between functionals and between programs.", "The hull is built from a list of measured and predicted phases of these elements, in the same method. Most of those were relaxed by a learned potential and then loosely by DFT, which in a few left the potential's cell as it was.", "In our tests the cohesive energies of Th to Cm missed by up to 1 eV per atom.", "The formation energy is relative to bcc Rb, α-U, O₂ molecules and F₂ molecules.", "Our list of phases has no other structure of this formula, so none was compared.", "Uranium has no stable isotope, so this crystal is radioactive.", "Where empty 5f levels set the gap, that in r²SCAN can be far narrower than a hybrid functional's, and we haven't tested it against measurement.", "With spin–orbit coupling a gap in r²SCAN is usually too narrow, so it needn't be nearer the real one than the gap without."], "structure": {"cell": {"a": 10.637, "b": 6.446, "c": 4.757, "beta": 92.04}, "sites": [["Rb", "4i", 0.3376, 0, 0.6952], ["U", "2a", 0, 0, 0], ["O", "4i", 0.1344, 0, 0.2457], ["F", "8j", 0.0919, 0.255, 0.7786]], "relaxed_in": "r²SCAN", "before_relaxation": {"source": "a calculated one, made by putting other elements into a structure from the Materials Project or the Crystallography Open Database and relaxing it with the learned potential PET-OMat", "space_group": "C2/m", "cell": {"a": 10.904, "b": 6.484, "c": 5.031, "beta": 93.11}, "sites": [["Rb", "4i", 0.3361, 0, 0.6745], ["U", "2a", 0, 0, 0], ["O", "4i", 0.1324, 0, 0.2445], ["F", "8j", 0.0904, 0.2499, 0.787]]}}, "values": {"formation_energy_eV_per_atom": -3.341, "energy_above_hull_meV_per_atom": 0, "cohesive_energy_eV_per_atom": 5.14, "band_gap_eV": 2.9, "gap_is_direct": false, "least_direct_gap_eV": 2.94, "density_g_per_cm3": 5.27, "volume_Å3_per_atom": 18.11, "magnetic_order": "none", "formation_energy_with_spin_orbit_eV_per_atom": -3.358, "band_gap_with_spin_orbit_eV": 2.61, "least_direct_gap_with_spin_orbit_eV": 2.65, "dimensions_of_bonding": 3, "is_polar": false, "nearest_neighbours_Å": {"U–O": 1.81, "U–F": 2.2, "Rb–F": 2.87}, "neighbours": {"Rb": "8 F at 2.87 to 3.15 Å and 4 O (1 at 2.99, 2 at 3.25 and 1 at 3.45 Å) [RbF₈O₄ anticuboctahedron]", "U": "2 O at 1.81 Å (180° apart) and 4 F at 2.20 Å [UO₂F₄ octahedron, uneven bonds, angles 83 to 97°]", "O": "1 U at 1.81 Å and 4 Rb (1 at 2.99, 2 at 3.25 and 1 at 3.45 Å)", "F": "1 U at 2.20 Å and 4 Rb at 2.87 to 3.15 Å"}, "shortest_distances_of_other_pairs_Å": {"Rb–U": 3.91, "Rb–Rb": 3.98}, "lowest_mixture_of_other_formulas": [{"formula": "Rb3UO2F5", "space_group": "I4_1/a", "share_of_atoms": 0.815, "formation_energy_eV_per_atom": -3.304, "structure_is_by_analogy": true}, {"formula": "UO2F2", "space_group": "R-3m", "share_of_atoms": 0.185, "formation_energy_eV_per_atom": -3.473, "structure_is_from": "the Materials Project"}], "energy_above_that_mixture_meV_per_atom": -6}, "notes_on_the_results": {"notes": ["The relaxed crystal is itself among the listed phases, one from Alexandria.", "No moments survive from a start with parallel spins.", "The band gap is indirect, from the zone-boundary point k = (1, 0, 0) to the zone-boundary point k = (0, 0, 0.5). The least direct gap lies at a point near k = (0.85, 0, 0.32). Here k is in the reciprocal axes of the conventional cell."]}, "run_times": {"relaxation_and_ground_state": ["The learned potential PET-OMat, first guess at the structure, which DFT may not use (9 atoms): 10 s on 4 vCPUs (Intel Xeon).", "r²SCAN single point, 3 runs (9 atoms): from 8 s (32 k-points) to 17 s (240 k-points) on 4 vCPUs (Intel Xeon), summing to 39 s.", "r²SCAN relaxation (9 atoms, 50 k-points, 9 steps): 1.9 min on 4 vCPUs (Intel Xeon).", "r²SCAN single point with band energies, 2 runs (9 atoms, 50 k-points): 18 s (bands at 47 k-points) and 30 s (bands at 115 k-points) on 4 vCPUs (Intel Xeon).", "r²SCAN+SOC single point with band energies, 2 runs (9 atoms, 32 k-points): 4 s (with a search for the band edges over many further k-points) and 9 s (bands at 13 k-points) on 16 vCPUs.", "Together these used 17 vCPU-minutes."]}}